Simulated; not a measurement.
{"property": "how strain changes a hop's barrier", "host": "fluorite-type CaF2", "formula": "CaF2", "defect": "an interstitial vanadium", "symbol": "V_i", "method": "Plane-wave PAW DFT, in a supercell of 120 sites with one k-point away from Γ, Gaussian smearing of 0.01 eV and no symmetry, at 0 K and without vibrations, dispersion or spin–orbit coupling. The starts are the lowest form and the highest saddle of the lowest path for long-range travel that a search with elastic bands had found in r²SCAN, without strain and with an older build. r²SCAN relaxed the atoms to 0.005 eV/Å without strain, and to 0.01 at each strain of the series. The saddle, to twice those forces, came from a minimum-mode search that tested its curvature and order once but not its ends, and was mostly followed by relaxations across that mode and our own Newton steps along it. HSE06 and PBEsol each moved the atoms again, without strain. Each method has its own lattice and elastic constants, and its cutoff's middle is 570 eV in r²SCAN, 510 eV in HSE06 and 510 eV in PBEsol. Each relaxed cell was searched for lower electronic states, with an open shell's net spin held. A strained one starts from the unstrained structure and magnetic order, so another form may come lower under strain. Dipoles come from the stress less the perfect supercell's, averaged over the defect's own symmetry. Charged formation energies have Kumagai and Oba's correction, with r²SCAN's static permittivity and its slope in the strain. Their dipoles take the band edge's own slope, in place of the program's estimated offset. A barrier is a plain difference of energies.", "known_error": "This kind missed its check against measurements. The main methods missed five measured migration volumes, all small, by 93% of their mean size on average. Only one was in a host with a gap, germanium, where r²SCAN has the right sign but over twice the size. No saddle's anisotropy was checked. A migration volume can depend on the supercell's size, mostly in oxides and Ge. In r²SCAN a larger supercell changed 13 of 77 migration volumes by over 10% and 0.5 Å³, with a median of 19% among those. Ten of them were among the 32 in oxides, and two among the five in Ge.", "definitions": "Strain and stress are positive in tension. The conventional cell's a lies along x and its b in the plane of x and y, and tensors are listed as xx, yy, zz, yz, xz and xy. The elastic dipole is minus the formation energy's slope in the strain, with the atoms' chemical potentials fixed. The relaxation volume is that energy's slope in the pressure, where 1 Å³ is 6.24 meV/GPa. It's the crystal's change of volume at a fixed number of sites. An atom's listed neighbours are only its nearest, and may leave out bonds that are over about a tenth longer. A charged defect's values depend on where its electrons go, and have the Fermi level tied to the valence band's top unless they name the conduction band. Where a strain splits either edge, dipoles and slopes take its mean. The barrier is the saddle's energy over the lowest form's, which needn't lie beside it, and leaves out the defect's formation. The migration dipole is the saddle's less the mean over the lowest form's orientations, and a positive migration volume means that pressure raises the barrier. Under biaxial strain the crystal is a film on the named plane with a free face, and under uniaxial stress a bar along the named direction with free sides, both by linear elasticity. Slopes are for the printed orientation under each equivalent plane or direction. The series takes at each sign the one that lowers the energy most, as if the defect could turn, and does so for the form and the saddle separately, so it gives the easiest copy of this hop, which needn't be enough for long-range travel. The barrier's slopes hold only while a strain splits the lowest form's orientations by less than kT.", "notes": ["In the search its energy depended noticeably on the supercell's size.", "This charge needn't be the stable one at a given Fermi level.", "All the methods share a supercell and k-point that needn't have the host's symmetry. Where an unpaired electron has nearly equal orbitals to choose from, that can pick one or turn the dipole."], "host_crystal": {"space_group": "Fm-3m", "a_b_c_Å": {"r²SCAN": [5.438, 5.438, 5.438], "HSE06": [5.468, 5.468, 5.468], "PBEsol": [5.42, 5.42, 5.42]}, "volume_per_atom_Å3": {"r²SCAN": 13.4, "HSE06": 13.62, "PBEsol": 13.27}, "bulk_modulus_GPa": {"r²SCAN": 89, "HSE06": 83, "PBEsol": 86}, "elastic_constants_in_r²SCAN_GPa": {"C11": 172, "C12": 48, "C44": 35}, "band_gap_eV": {"r²SCAN": 8.03, "HSE06": 9.34, "PBEsol": 7.24}, "gap_under_pressure_meV_per_GPa": {"r²SCAN": 67.1, "HSE06": 76.0, "PBEsol": 67.5}}, "lowest_form": {"charge": 2, "net_spin_μB": 3, "structure_in_r²SCAN": {"point_group_within_0.04_Å": "-3m", "in_words": "One V lies between the sites, with 6 F at 2.10 Å, 2 F at 2.51 Å and 6 Ca at 2.96 Å. The largest moments, in μB, are 2.59 on V.", "nearest_atoms_Å": ["V 0.00 0.00 0.00", "F 1.26 -1.11 1.26", "F -1.26 1.11 -1.26", "F -1.26 -1.26 1.11", "F 1.13 -1.26 -1.26", "F -1.13 1.26 1.26", "F 1.26 1.26 -1.11", "F -1.44 -1.45 -1.45", "F 1.44 1.45 1.45", "Ca 2.95 0.07 0.07", "Ca -2.95 -0.07 -0.07", "Ca -0.07 -2.95 -0.07", "Ca 0.07 2.95 0.07", "Ca -0.07 -0.07 -2.95", "Ca 0.07 0.07 2.95"]}, "Bader_charges_and_volumes_in_r²SCAN": "V +1.57 e and 9.1 Å³; the perfect host's Ca +1.69 e and 11.3 Å³; the perfect host's F -0.85 e and 14.4 Å³", "elastic_dipole_eV": {"r²SCAN": [11.4, 11.4, 11.4, 2.5, 2.5, 2.5], "HSE06": [11.5, 11.5, 11.5, 2.6, 2.6, 2.6], "PBEsol": [11.4, 11.4, 11.4, 2.5, 2.5, 2.5]}, "relaxation_volume_Å3": {"r²SCAN": 20.4, "HSE06": 22.2, "PBEsol": 21.2}, "relaxation_volume_with_the_Fermi_level_at_the_conduction_band_Å3": {"r²SCAN": 41.9, "HSE06": 46.5, "PBEsol": 42.8}}, "saddle": {"charge": 2, "net_spin_μB": 3, "structure_in_r²SCAN": {"point_group_within_0.04_Å": "1", "in_words": "One V lies between the sites, with 5 F at 1.96 to 2.11 Å, 1 Ca at 2.60 Å and 1 Ca at 2.76 Å. One F has 1 V at 1.96 Å and 3 Ca at 2.28 to 2.37 Å, and lies 0.92 Å from a site of F, which in the perfect crystal has 4 neighbours at a mean 2.35 Å. One F lies between the sites, with 1 V at 2.11 Å, 1 Ca at 2.19 Å, 1 Ca at 2.36 Å and 1 F at 2.49 Å. A site of F, which in the perfect crystal has 4 neighbours at a mean 2.35 Å, is empty, with 4 Ca at 2.47 to 2.55 Å from its middle. The host's other largest moves are F by 0.92 Å, Ca by 0.82 Å, F by 0.61 Å and Ca by 0.58 Å. The largest moments, in μB, are 2.56 on V.", "nearest_atoms_Å": ["F -1.52 -0.73 0.49", "V -1.12 0.89 -0.53", "F 0.77 0.11 0.00", "F -0.40 2.70 -0.27", "F -0.83 -0.25 -2.18", "F -2.82 1.99 -0.20", "Ca 1.13 1.44 -1.71", "Ca -2.36 -1.86 -1.30", "Ca -2.52 0.86 1.84", "Ca 0.41 -1.69 1.47", "Ca 3.26 1.17 1.48", "Ca 3.31 -1.73 -1.43"]}, "Bader_charges_and_volumes_in_r²SCAN": "V +1.56 e and 10.5 Å³; F -0.80 e and 11.6 Å³; F -0.82 e and 15.1 Å³", "elastic_dipole_eV": {"r²SCAN": [20.9, 18.2, 16.7, -0.8, -6.2, 4.8], "HSE06": [21.5, 17.5, 16.6, -0.6, -6.4, 4.6], "PBEsol": [20.6, 17.6, 16.7, -0.7, -5.9, 4.2]}, "relaxation_volume_Å3": {"r²SCAN": 33.3, "HSE06": 35.6, "PBEsol": 33.9}, "relaxation_volume_with_the_Fermi_level_at_the_conduction_band_Å3": {"r²SCAN": 54.8, "HSE06": 60.0, "PBEsol": 55.5}}, "hop": {"largest_moves_between_its_ends": "V by (1.4, 0.0, 1.4) Å, F by (-0.3, -0.6, 0.7) Å and F by (0.7, 0.5, -0.3) Å", "barrier_eV": {"r²SCAN": 2.55, "HSE06": 2.38, "PBEsol": 2.34}, "migration_dipole_eV": {"r²SCAN": [9.5, 6.8, 5.3, -0.8, -6.2, 4.8], "HSE06": [10.0, 6.0, 5.1, -0.6, -6.4, 4.6], "PBEsol": [9.2, 6.2, 5.3, -0.7, -5.9, 4.2]}, "migration_volume_Å3": {"r²SCAN": 13.0, "HSE06": 13.6, "PBEsol": 12.8}, "slopes_of_the_barrier": {"meV_per_%_of_biaxial_strain": {"(0 0 1)": {"r²SCAN": -134, "HSE06": -134, "PBEsol": -125}, "(0 1 0)": {"r²SCAN": -110, "HSE06": -120, "PBEsol": -110}, "(1 0 0)": {"r²SCAN": -68, "HSE06": -59, "PBEsol": -64}}, "meV_per_%_of_strain_under_uniaxial_stress": {"[1 1 0]": {"r²SCAN": -106, "HSE06": -102, "PBEsol": -95}, "[1 -1 0]": {"r²SCAN": 35, "HSE06": 33, "PBEsol": 31}, "[1 0 -1]": {"r²SCAN": -121, "HSE06": -125, "PBEsol": -116}, "[0 1 1]": {"r²SCAN": -6, "HSE06": -6, "PBEsol": -7}, "[1 0 1]": {"r²SCAN": 62, "HSE06": 63, "PBEsol": 59}, "[0 1 -1]": {"r²SCAN": -30, "HSE06": -25, "PBEsol": -26}}}, "classical_rates_with_an_assumed_prefactor_of_1e13_per_s": {"at_400_°C": {"log10_of_hops_per_s": {"r²SCAN": -6.1, "HSE06": -4.8, "PBEsol": -4.5}, "factor_at_1_GPa_of_pressure": {"r²SCAN": 0.25, "HSE06": 0.23, "PBEsol": 0.25}, "range_of_the_methods_in_decades": 1.6}}}, "agreement_of_the_methods": "Each of the defect's volumes and slopes has 3 methods. Of the 13 that aren't close to zero, they agree on every sign, and their range is a median 9% of the largest size.", "series_in_r²SCAN": {"hydrostatic_pressure": {"volume_change_%": [-1.5, 0.0, 1.5], "pressure_GPa": [1.39, 0.0, -1.29], "lowest_form": {"mean_distance_from_V_to_its_6_nearest_F_Å": [2.102, 2.102, 2.101]}, "saddle": {"mean_distance_from_V_to_its_5_nearest_F_Å": [2.021, 2.023, 2.024]}, "barrier_eV": [2.662, 2.552, 2.446]}, "biaxial_strain_on_(0 0 1)_unless_another_is_named": {"strain_%": [-2.0, -1.0, 0.0, 1.0, 2.0], "stress_GPa": [-4.1, -1.99, 0.0, 1.87, 3.64], "volume_change_per_unit_strain": 1.44, "lowest_form": {"mean_distance_from_V_to_its_6_nearest_F_Å": [2.101, 2.102, 2.102, 2.101, 2.099]}, "saddle": {"plane": ["(1 0 0)", "(1 0 0)", null, "(0 0 1)", "(0 0 1)"], "mean_distance_from_V_to_its_5_nearest_F_Å": [2.015, 2.02, 2.023, 2.024, 2.025]}, "barrier_eV": [2.671, 2.616, 2.552, 2.413, 2.264]}, "uniaxial_stress_along_[1 1 0]_unless_another_is_named": {"strain_%": [-1.0, 0.0, 1.0], "stress_GPa": [-1.04, 0.0, 1.02], "volume_change_per_unit_strain": 0.38, "lowest_form": {"direction": ["[1 -1 0]", null, "[1 1 0]"], "mean_distance_from_V_to_its_6_nearest_F_Å": [2.098, 2.102, 2.098]}, "saddle": {"direction": ["[1 0 1]", null, "[1 0 -1]"], "mean_distance_from_V_to_its_5_nearest_F_Å": [2.023, 2.023, 2.024]}, "barrier_eV": [2.528, 2.552, 2.471]}}, "run_times": ["r²SCAN relaxation and search for lower states of the perfect supercell, in the DFT code (120 atoms): 142 s on 8 vCPUs (AMD EPYC).", "r²SCAN relaxation and search for lower states, in the DFT code (121 atoms): 262 s on 8 vCPUs (AMD EPYC 9755).", "r²SCAN relaxations and searches for lower states under strain of the perfect supercell, in the DFT code, 7 runs (120 atoms): 189 to 354 s each on 8 vCPUs (AMD EPYC, Intel Xeon).", "r²SCAN relaxations and searches for lower states under strain, in the DFT code (121 atoms): 1,997 s on 8 vCPUs (AMD EPYC 9755).", "r²SCAN saddle search and search for lower states, in the DFT code (121 atoms): 1,785 s on 8 vCPUs (AMD EPYC 9755).", "r²SCAN saddle searches and searches for lower states under strain, in the DFT code (121 atoms): 2,342 s on 8 vCPUs (AMD EPYC 9755).", "HSE06 relaxation and search for lower states of the perfect supercell, in the DFT code (120 atoms): 22 s on one H200.", "HSE06 relaxation and search for lower states, in the DFT code (121 atoms): 34 s on one H100.", "HSE06 saddle search and search for lower states, in the DFT code (121 atoms): 36 s on one H100.", "PBEsol relaxation and search for lower states of the perfect supercell, in the DFT code (120 atoms): 75 s on 8 vCPUs (AMD EPYC).", "PBEsol relaxation and search for lower states, in the DFT code (121 atoms): 171 s on 8 vCPUs (AMD EPYC 9755).", "PBEsol saddle search and search for lower states, in the DFT code (121 atoms): 211 s on 8 vCPUs (AMD EPYC 9755)."]}